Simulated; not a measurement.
{"material": "amorphous Hf₂Si₂O₅N₂", "defect": "electrons trapped by the film itself, singly and as a closed-shell pair", "method": "These results are calculated by density functional theory, in the hybrid HSE06 unless a key names another functional. The film is modelled by 6 periodic cells, with no surface, which were chosen from 12 for a low energy, a wide gap and few dangling bonds. First the learned potential PET-MAD-S 1.6 quenched them from the melt at about 70 K/ps, with springs to keep hot anions from pairing. r²SCAN then aged each by keeping whichever of over 100 local disturbances lowered it, and r²SCAN+rVV10 relaxed it to zero stress. Plain r²SCAN then relaxed its atoms once more. Each site is one cell, with the deepest trap that was found in it at each charge. A pair can lie elsewhere than a single carrier, or switch several bonds, so U needn't be one trap's. Our plane-wave PAW DFT code relaxed each charge at fixed volume and spin, first in r²SCAN (500 eV) from distorted starts and from the neighbouring charges' structures, and then in HSE06 (450 eV) from the best of those, at Γ. Spin–orbit coupling and zero-point motion are left out. Charged cells have Kumagai and Oba's correction, and vertical levels that of Gake et al., both in our own code, with the film's dielectric constants from perturbation theory in r²SCAN, at Γ in one to three of its cells.", "known_error": "In our tests, mostly on vacancies, H and main-group guests in oxides and nitrides, a site's thermodynamic level in HSE06 moved by 0.05 eV in VASP at the same structures (root mean square), by 0.2 in a cell four times as large, and by 0.2 with 60% more starts, which moved a mean of six sites by 0.1. Most hardly moved, and a few by 1 eV or more. Those starts moved HSE06's vertical levels by 0.4 eV, and formation energies in both HSE06 and r²SCAN by 0.2, apart from two sites in Si₃N₄. Where we compared them, HSE06's gaps of such cells lay from about 1.5 eV under measured ones (SiO₂ and AlN) to about 1 over (Nb₂O₅), so whether a level near an edge is in a real film's gap isn't settled.", "check_against_measurements": "We found no measured level of an identified defect in an amorphous nitride. In HSE06, eleven vertical levels in amorphous oxides were 0.9 eV from measured absorption, photoemission and detrapping energies (root mean square), which misses our bar of 0.6, though an absorption also has the attraction that these leave out. The error in a change was 1.2 eV, against 2.1 for predicting none. HSE06's thermodynamic levels in two silicate glasses failed against redox potentials in melts: under 80% of pairs were in order, and changes were worse than predicting none. A melt compensates each charge and these cells don't, and the errors follow the defect's charge, by about 1 eV for each unit.", "definitions": "A level is the Fermi level at which two relaxed charges are equal in energy, whatever barrier lies between them. A vertical level keeps the atoms of its first charge, and has no attraction between electron and hole. Each method's edges are its own highest filled and lowest empty levels of the same cell with nothing added. They can be tail states, and they and the film's own traps can lie on the miscoordinated atoms that a fast quench leaves. U is the level at which a charge gains an electron less that at which it loses one. A carrier counts as spread if under about half of it lies in a sphere of 15 atoms' volume. So small a cell can't hold a shallow, hydrogen-like state. A state with no unpaired electron is spin-restricted. Each method has its own state of each charge, which is the lowest that it found, except that one with a spread carrier has to be 0.7 eV lower to count. Charges that weren't tried can be lower, as the film itself can trap further carriers. A bond is any contact within 0.45 Å of the covalent radii's sum that no third atom bridges at over 80°. An atom's spin or share is that in its Voronoi cell.", "charges_tried": ["0", "−1", "−2"], "site": "6 of 6", "the_host_cells_atoms_by_number_of_bonds_in_r2scan": {"Hf": {"5": 5, "6": 11, "7": 4}, "N": {"3": 12, "4": 8}, "O": {"2": 18, "3": 31, "4": 1}, "Si": {"4": 18, "5": 2}}, "structure_before_relaxing_made_from_the_r2scan_host": {"lattice_angstrom": [[11.024, -0.077, -0.093], [-0.079, 11.324, 0.432], [-0.09, 0.417, 10.899]], "positions_angstrom": {"Hf1": [6.09, 1.53, 8.98], "Hf2": [8.43, 10.49, 3.09], "Hf3": [1.58, 3.59, 2.9], "Hf4": [5.06, 10.51, 1.46], "Hf5": [4.3, 9.34, 9.01], "Hf6": [10.62, 0.95, 1.78], "Hf7": [9.83, 2.17, 5.11], "Hf8": [8.04, 10.81, 10.85], "Hf9": [10.64, 4.67, 10.72], "Hf10": [9.04, 4.27, 2.69], "Hf11": [8.97, 3.08, 8.25], "Hf12": [4.2, 6.08, 1.06], "Hf13": [1.22, 7.35, 8.74], "Hf14": [5.39, 2.86, 1.69], "Hf15": [4.66, 0.62, 5.71], "Hf16": [7.58, 7.58, 1.77], "Hf17": [5.88, 6.02, 4.32], "Hf18": [6.83, 9.03, 6.54], "Hf19": [0.62, 0.16, 7.28], "Hf20": [3.32, 4.26, 9.53], "N21": [4.47, 4.18, 0.36], "N22": [9.35, 8.42, 0.52], "N23": [6.38, 4.64, 5.89], "N24": [2.34, 3.89, 4.8], "N25": [6.11, 8.58, 8.34], "N26": [2.77, 8.55, 7.94], "N27": [10.35, 4.59, 8.78], "N28": [3.22, 1.87, 6.71], "N29": [10.28, 10.21, 2.36], "N30": [0.1, 7.03, 10.56], "N31": [4.55, 11.36, 8.29], "N32": [3.53, 11.46, 4.35], "N33": [8.59, 0.63, 0.89], "N34": [2.95, 11.33, 1.57], "N35": [6.99, 7.4, 5.27], "N36": [7.08, 9.57, 1.71], "N37": [0.62, 6.29, 7.1], "N38": [1.99, 0.59, 9.16], "N39": [8.11, 6.02, 3.23], "N40": [8.09, 1.12, 8.86], "O41": [8.86, 3.36, 10.31], "O42": [8.59, 8.53, 3.56], "O43": [5.82, 3.94, 3.45], "O44": [9.76, 11.42, 6.86], "O45": [5.31, 10.02, 5.45], "O46": [4.89, 7.45, 10.23], "O47": [0.99, 9.53, 0.45], "O48": [0.25, 1.16, 10.98], "O49": [2.34, 5.95, 9.48], "O50": [0.98, 5.07, 1.56], "O51": [7.14, -0.26, 6.49], "O52": [7.63, 3.17, 1.69], "O53": [4.08, 6.22, 5.09], "O54": [8.42, 1.95, 6.56], "O55": [4.57, 9.25, 2.95], "O56": [1.57, 3.82, 7.44], "O57": [10.68, 3.61, 3.78], "O58": [8.69, 10.21, 8.87], "O59": [9.91, 6.76, 5.06], "O60": [10.83, 1.75, 8.39], "O61": [9.41, 0.84, 3.57], "O62": [9.27, 7.57, 8.9], "O63": [6.63, 5.94, 8.47], "O64": [1.45, 6.4, 4.51], "O65": [0.75, 8.58, 5.9], "O66": [3.11, 8.83, 5.13], "O67": [4.48, 4.62, 7.97], "O68": [5.93, 1.95, 5.16], "O69": [1.47, 3.31, 10.19], "O70": [11.08, 9.4, 8.26], "O71": [7.42, 7.37, 10.6], "O72": [0.76, 1.85, 5.85], "O73": [6.83, 3.38, 8.17], "O74": [10.47, 2.99, 1.45], "O75": [3.44, 2.48, 2.37], "O76": [6.36, 2.54, 10.73], "O77": [8.83, 8.86, 6.69], "O78": [1.34, 1.47, 2.88], "O79": [6.04, 11.15, 10.55], "O80": [9.16, 5.91, 11.56], "O81": [8.17, 3.26, 4.29], "O82": [3.55, 10.05, 10.79], "O83": [10.08, 3.82, 6.45], "O84": [5.72, 6.71, 2.21], "O85": [4.07, 2.23, 9.29], "O86": [0.35, 7.68, 2.18], "O87": [5.6, 0.86, 1.91], "O88": [3.16, 5.25, 2.84], "O89": [2.58, 7.16, 0.89], "O90": [2.0, 10.73, 6.64], "Si91": [8.4, 0.37, 7.3], "Si92": [9.38, 7.33, 10.55], "Si93": [3.4, 1.16, 8.24], "Si94": [4.08, 9.84, 4.34], "Si95": [0.16, 4.71, 7.44], "Si96": [0.42, 7.02, 5.6], "Si97": [2.19, 9.13, 6.43], "Si98": [6.04, 4.7, 7.55], "Si99": [2.03, 2.91, 6.14], "Si100": [2.28, 10.51, 0.27], "Si101": [2.82, 5.51, 4.44], "Si102": [0.88, 1.87, 9.71], "Si103": [1.08, 6.67, 1.13], "Si104": [9.5, 8.98, 8.13], "Si105": [6.31, 7.25, 9.37], "Si106": [10.78, 8.97, 1.37], "Si107": [2.92, 0.9, 2.57], "Si108": [7.98, 2.14, 0.44], "Si109": [8.48, 7.16, 4.46], "Si110": [6.6, 3.36, 4.82]}}, "gap_in_hse06_ev": 4.27, "gap_in_r2scan_ev": 3.34, "levels": [{"charges": "0/−1", "above_valence_edge_in_hse06_ev": 3.64, "below_conduction_edge_in_hse06_ev": 0.63, "above_valence_edge_in_r2scan_ev": 2.95}, {"charges": "−1/−2", "above_valence_edge_in_hse06_ev": 4.54, "below_conduction_edge_in_hse06_ev": -0.27, "above_valence_edge_in_r2scan_ev": 3.88, "notes_on_hse06": ["Here it lies above the conduction edge, so charge −2 is at best metastable."]}, {"charges": "0/−2", "above_valence_edge_in_hse06_ev": 4.09, "below_conduction_edge_in_hse06_ev": 0.18, "above_valence_edge_in_r2scan_ev": 3.41}], "vertical_levels": [{"from_charge": "−1", "to_charge": "0", "above_valence_edge_in_hse06_ev": 2.57, "below_conduction_edge_in_hse06_ev": 1.7}, {"from_charge": "−1", "to_charge": "−2", "above_valence_edge_in_hse06_ev": 5.19, "below_conduction_edge_in_hse06_ev": -0.92, "notes_on_hse06": ["Here it lies within the conduction band."]}, {"from_charge": "−2", "to_charge": "−1", "above_valence_edge_in_hse06_ev": 3.76, "below_conduction_edge_in_hse06_ev": 0.51}], "u_by_charge_in_hse06_ev": {"−1": 0.9}, "states_in_hse06": [{"charge": "0", "unpaired_electrons": 0, "lowest_of_the_charges_tried_at_fermi_levels": "below 3.64 eV", "unpaired_electrons_tried_in_either_method": [0], "starts": {"HSE06": 1, "r²SCAN": 2}, "largest_force_ev_per_angstrom": 0.024}, {"charge": "−1", "unpaired_electrons": 1, "carriers": "bound", "lowest_of_the_charges_tried_at_fermi_levels": "above 3.64 eV", "correction_included_in_hse06_ev": 0.14, "shortest_new_or_shortened_unbridged_contacts_between_the_films_cations": ["Hf2–Hf18 at 3.78 Å"], "atoms_with_most_spin": [{"atom": "Hf2", "spin": 0.49, "bonds": "O at 2.05, N at 2.10, N at 2.13, O at 2.22, N at 2.37, Hf at 3.78 Å"}, {"atom": "Hf18", "spin": 0.16, "bonds": "O at 2.00, N at 2.06, O at 2.07, N at 2.10, O at 2.12, Hf at 3.78 Å"}], "other_minima": [{"uncorrected_energy_over_this_in_hse06_ev": 0.39, "unpaired_electrons": 1}], "unpaired_electrons_tried_in_either_method": [1], "starts": {"HSE06": 6, "r²SCAN": 13}, "largest_force_ev_per_angstrom": 0.006, "relaxed_positions_of_atoms_that_moved_over_0.15_angstrom": {"Hf15": [4.5, 0.64, 5.74], "Hf18": [6.89, 9.16, 6.42], "N28": [3.09, 1.86, 6.79], "O42": [8.72, 8.37, 3.34], "O45": [5.16, 10.06, 5.58], "O51": [7.11, -0.22, 6.68], "O68": [5.82, 1.97, 5.28]}}, {"charge": "−2", "unpaired_electrons": 0, "carriers": "bound", "correction_included_in_hse06_ev": 0.54, "shortest_new_or_shortened_unbridged_contacts_between_the_films_cations": ["Hf2–Hf18 at 3.60 Å"], "trapped_pairs": [{"what": "a pair of electrons", "mainly_on": [{"atom": "Hf2", "share": 0.39, "bonds": "O at 2.05, N at 2.13, N at 2.16, N at 2.35, O at 2.40, Hf at 3.60 Å"}, {"atom": "Hf18", "share": 0.17, "bonds": "O at 2.00, O at 2.09, N at 2.12, O at 2.14, N at 2.16, Hf at 3.60 Å"}]}], "unpaired_electrons_tried_in_either_method": [0], "starts": {"HSE06": 1, "r²SCAN": 18}, "largest_force_ev_per_angstrom": 0.038, "relaxed_positions_of_atoms_that_moved_over_0.15_angstrom": {"Hf2": [8.3, 10.28, 3.09], "Hf6": [10.51, 0.86, 1.86], "Hf9": [10.47, 4.76, 10.82], "Hf10": [8.95, 4.08, 2.85], "Hf15": [4.36, 0.64, 5.74], "Hf16": [7.6, 7.45, 1.65], "Hf18": [6.96, 9.27, 6.28], "N25": [6.07, 8.6, 8.13], "N28": [2.97, 1.84, 6.86], "N29": [10.38, 10.2, 2.5], "N35": [7.04, 7.48, 5.14], "N36": [6.99, 9.41, 1.66], "N39": [8.05, 5.86, 3.26], "N40": [8.17, 1.16, 9.01], "O42": [8.74, 8.28, 3.23], "O45": [5.1, 10.11, 5.62], "O51": [7.12, -0.21, 6.82], "O62": [9.44, 7.65, 8.84], "O68": [5.73, 1.97, 5.38], "O71": [7.47, 7.56, 10.41], "O80": [9.05, 6.09, 11.48], "O81": [8.04, 3.11, 4.39], "Si91": [8.48, 0.37, 7.46], "Si92": [9.43, 7.46, 10.49], "Si105": [6.34, 7.35, 9.22], "Si110": [6.47, 3.31, 4.89]}}]}